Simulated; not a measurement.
{"property": "binding of a point defect to a dislocation", "host": "GaP", "host_structure": "zinc-blende", "dislocation": "perfect 60° dislocation", "burgers_vector": "1/2⟨110⟩, 3.86 Å long", "line": "⟨110⟩", "glide_plane": "{111}", "core": "P core", "form": "glide set, with a 5/7 ring and a single period (rings as seen along the line)", "defect": "Ni in place of Ga", "series": ["Substitutes for Ga, and its vacancy, at the perfect 60° dislocation (P core) in GaP, by defect", "Ni in place of Ga at the dislocations of GaP, by dislocation"], "definition": "The defect's energy in the perfect crystal less that at its best place found at the core, each over the same cell without it, so that a positive value means attraction. The defect is defined by the atoms added and removed, and may take any shape. The main value has the Fermi level at the middle of each method's own gap, and on each side the charge that HSE06 makes stable there, among those found. The cores' own bands keep their filling.", "cell": "A periodic cell of 576 atoms, 15.4 Å long along the line, has two straight dislocations of opposite sign. Each lies 19 Å from the nearest other, and the cell was strained to cancel its mean stress, except along the line. They were begun undissociated, and the cell is too small for widely split partials. The two cores are chemically unlike, and can carry opposite charges, which shifts each one's electrostatic potential. One dislocation takes the defect.", "method": "Plane-wave PAW DFT in our DFT code, at 0 K, with no vibrations or spin–orbit coupling. Every run has a cutoff of 330 eV (the middle of its fade, and below the program's default for many elements) and Gaussian smearing of 0.01 eV. r²SCAN relaxed the structures, at its own lattice. The values in HSE06 and a dielectric-dependent r²SCAN hybrid (10.7% exact exchange, which is 1/ε∞ in r²SCAN) are single points on those. Each supercell's energy follows our DFT code's search for lower electronic states, magnetic ones included. The reference is a perfect supercell of 576 atoms with the same length along the line. Forces are under 0.02 eV/Å, at the k-point (¼, ¼, ¼). Charged cells have Kumagai and Oba's correction, with r²SCAN's static permittivity (a mean of 11.4), and the two cells are aligned by the potential at the atoms farthest from the cores. A charge counts only where our own test finds its carriers bound to the defect, and not spread through the cell or along a core. A carrier that only a hybrid's own relaxation would trap is missed.", "search": "At the core the learned potential PET-OMat made 57 relaxations, from unlike sites and from random leaps. At each charge of the main search another learned potential relaxed 37 starts. DFT relaxed 14 structures: the lowest of those and some sites picked for their strain or bonding, and at other charges its own lowest. The perfect crystal was searched likewise, with 5 in DFT.", "known_errors": "This kind of calculation missed its small check against measurements. In Si, r²SCAN binds neutral O 44% and neutral B 90% more strongly than measured, and neutral Au 53% more weakly, though measurements average over sites. A weaker check of sites, mostly against images of nitride alloys, passed with 9 of 10: in eight cases in GaN, AlN and diamond (four from one experiment) r²SCAN puts the solute on the observed side of the core, as its size alone would, and in GaN it picks the dislocation that gathers more Al, but not the one that gathers more Mg. Binding energies in other hosts, and the charge levels, are unchecked. In 15 repeats, a cell with 1.8 times the atoms changed r²SCAN's binding by 0.025 eV (3%) on average, and by up to 0.08 eV (20%) for a charged dopant in GaAs. In 5, a longer line changed it by 0.016 eV (1%) on average. In 29 random cases, two searches from different seeds, one twice as wide and neither with exchanges of atoms, gave main values within 0.05 eV in 25. For a vacancy and an interstitial in SiC they differed by 0.6 and 0.7 eV (19 and 66%). In 6 cases the energy at some charge differed by over 0.1 eV, so the other charges and the levels are less sure. On 67 bindings in 14 semiconductors, r²SCAN in VASP differed by 0.024 eV (2%) on average, and at most by 0.18 eV (43%), for Cu in InP. That leaves out five in which VASP ended in another spin state, and those in which it gave no value. In 58 tests of r²SCAN, PBEsol and RPBE on small cells, these settings gave forces within 0.5% of those at 600 eV with the default cores.", "doubts": ["A charged defect's binding here includes the electrostatic potential of a charged line, which depends on the distance to the other core, and in a real crystal on its screening."], "charge": {"at_the_core": 1, "in_the_perfect_crystal": -1}, "binding_energy_eV": {"r²SCAN": 0.56, "HSE06": 0.54, "dielectric-dependent r²SCAN hybrid": 0.4}, "agreement": "All find attraction. They span 0.16 eV, or 32% of their mean size.", "by_charge": {"+2": {"r²SCAN at the core": "4 P at 2.19–2.30 Å, 1.0 μB, but not stable while the clean core is neutral, so the core itself may hold these carriers", "r²SCAN in the perfect crystal": "not calculated"}, "+1": {"r²SCAN at the core": "4 P at 2.16–2.24 Å, 0.0 μB", "r²SCAN in the perfect crystal": "leaves holes in a band"}, "0": {"r²SCAN at the core": "5 P at 2.20–2.49 Å, 1.0 μB", "r²SCAN in the perfect crystal": "4 P at 2.26 Å, 3.0 μB", "binding_eV": {"r²SCAN": 0.99, "HSE06": 1.1}}, "−1": {"r²SCAN at the core": "5 P at 2.16–2.47 Å, 0.0 μB", "r²SCAN in the perfect crystal": "4 P at 2.27 Å, 2.0 μB", "binding_eV": {"r²SCAN": 0.67, "HSE06": 0.38}}, "−2": {"r²SCAN at the core": "not calculated", "r²SCAN in the perfect crystal": "4 P at 2.22–2.25 Å, 1.0 μB"}, "−3": {"r²SCAN at the core": "not calculated", "r²SCAN in the perfect crystal": "4 P at 2.17 Å, 0.0 μB"}}, "charge_levels": {"about": "Transitions between the charges that count, in eV above the perfect crystal's valence edge, so with no shallow, hydrogen-like ones. HSE06 has only the charges that r²SCAN makes stable, or nearly so, in or near its gap, at the core or in the crystal. The core's are given only within the window in which the clean core stays neutral, as judged by the clean array's bands and by opening or forming a bond to trap two carriers, with like trials of one. Here it's narrowed by a deeper trap, which separate runs found by relaxing a guest's charged form without the guest.", "r²SCAN": {"crystal's_gap": 1.85, "in_the_perfect_crystal": {"0/−1": 0.47, "−1/−2": 1.31}, "window": [0.46, 1.11], "at_the_core": {"+1/−1": 0.87}, "binding_eV_with_the_Fermi_level_at_the_window's_ends": [1.48, 0.67]}, "HSE06": {"crystal's_gap": 2.23, "in_the_perfect_crystal": {"0/−1": 0.38, "−1/−2": 1.64}, "window": [0.76, 1.51], "at_the_core": {"+1/−1": 1.2}, "binding_eV_with_the_Fermi_level_at_the_window's_ends": [1.25, 0.38]}}, "by_place": {"about": "r²SCAN's binding at each unlike place that it relaxed, with the charge 0 there and in the perfect crystal. It leaves out 1 where the defect didn't hold that charge or the other dislocation changed, which may be lower.", "columns": ["x from the core's middle (Å)", "y", "the clean site's volume (% over the crystal's)", "nearest atoms", "binding (eV)"], "rows": [[-1.6, 0.5, -1.5, "5 P at 2.20–2.49 Å, with 1 μB, for 3 in the crystal", 0.99], [2.7, 0.6, 1.0, "4 P at 2.15–2.34 Å, with 1 μB, for 3 in the crystal", 0.87], [1.0, 3.8, 10.9, "4 P at 2.28–2.41 Å, with 1 μB, for 3 in the crystal", 0.41], [-8.0, 10.3, 0.2, "4 P at 2.25–2.26 Å", 0.02, "between the dislocations"]]}, "structures_in_r²SCAN": {"about": "Of the main states. Atoms are given in Å from the guest, with z along the line, and at the core y normal to {111}. The crystal's nearest neighbours are 2.36 Å apart. A Löwdin charge depends on its basis, and suits only a comparison of the two places.", "clean_core": {"period_ang": 3.86, "in_7.71_ang_of_line": {"rings_of_3_4_5_or_7_atoms": {"5": 2, "7": 6}, "atoms_without_their_four_usual_neighbours": {"P bonded to 2 Ga and 1 P": 2, "P bonded to 3 Ga and 1 P": 2}}, "shortest_and_longest_bonds_ang": {"Ga–P": [2.29, 2.52], "P–P": [2.21, 2.21]}, "least_and_greatest_bond_angle_deg": [85, 137]}, "at_the_core": {"ang_from_the_core's_middle": 2.9, "side": "the extra half-plane's (compressed)", "clean_site's_Voronoi_volume_percent_over_the_crystal's": -6.5, "clean_site's_neighbours": {"P": 4}, "electron's_potential_energy_at_the_clean_site_over_the_far_atoms'_eV": 0.42, "nearest_atoms": "4 P at 2.16–2.24 Å", "ang_off_its_site": 0.34, "host_atoms_that_moved_over_0.3_bonds": 1, "Lowdin_charge_e": 0.6, "moment_added_to_the_cell_muB": 0.0, "charge_correction_eV": 0.07, "atoms": ["Ni 0.00 0.00 0.00", "P -1.93 -0.68 0.71", "P 1.21 -0.82 -1.63", "P -0.52 1.82 -1.18", "P 0.89 -0.81 1.89", "Ga -3.06 -0.08 -1.20", "Ga 1.43 3.14 -0.52", "Ga 3.03 0.07 1.81", "Ga 0.12 -0.28 -3.59", "P -2.64 2.26 -0.97", "Ga -2.01 -3.03 0.56", "Ga 1.24 -3.13 -1.61", "Ga 3.26 0.08 -2.00", "P 2.60 2.41 1.47", "P -2.05 -0.95 -3.16", "Ga 1.18 -3.11 2.19", "Ga 0.00 -0.09 3.99", "Ga -3.06 -0.01 2.65", "P -0.41 2.02 -3.55", "P -0.95 -3.89 -1.38"]}, "in_the_perfect_crystal": {"nearest_atoms": "4 P at 2.27 Å", "ang_off_its_site": 0.1, "host_atoms_that_moved_over_0.3_bonds": 0, "Lowdin_charge_e": 0.83, "moment_added_to_the_cell_muB": 2.0, "guest's_Hirshfeld_moment_muB": 1.23, "charge_correction_eV": 0.06, "atoms": ["Ni 0.00 0.00 0.00", "P 1.08 -0.78 1.83", "P -0.07 2.26 -0.14", "P -2.16 -0.71 -0.13", "P 0.98 -0.71 -1.92", "Ga -0.01 -0.01 3.75", "Ga -1.13 3.12 1.78", "Ga 3.28 -0.01 1.86", "Ga 2.12 3.12 -0.10", "Ga -3.33 0.01 1.78", "Ga 1.09 -3.11 1.87", "Ga -2.24 -3.06 -0.09", "Ga 3.23 0.00 -2.00", "Ga 1.06 -3.06 -2.00", "Ga -0.03 0.01 -3.91", "Ga -3.36 0.01 -2.00", "Ga -1.14 3.16 -2.00"]}}, "run_times": ["r²SCAN relaxation of the host alone in the dipole's cell, with a search for lower electronic states, in our DFT code (576 atoms): 45 s on one H100.", "a search of a defect's sites and shapes, with the learned potential PET-OMat, 2 runs (576 atoms): 99 to 342 s each on 16 vCPUs (AMD EPYC, Intel Xeon).", "r²SCAN relaxation of the defect in the dipole's cell, with a search for lower electronic states, in our DFT code, 14 runs (576 atoms): 80 to 253 s each on one H100.", "relaxations with a learned potential, and not DFT, 9 runs (576 atoms): 2 to 9 s each on one shared H100.", "r²SCAN relaxation of the host after the guest has left, in the dipole's cell, with a search for lower electronic states, in our DFT code, 8 runs (576 atoms): 44 to 65 s each on one H100.", "HSE06 single point of the defect in the dipole's cell, with a search for lower electronic states, in our DFT code, 4 runs (576 atoms): 177 to 437 s each on one H100.", "HSE06 single point of the host alone in the dipole's cell, with a search for lower electronic states, in our DFT code (576 atoms): 85 s on one H100.", "r²SCAN relaxation of carriers that the clean core traps, in the dipole's cell, with a search for lower electronic states, in our DFT code, 8 runs (576 atoms): 46 to 149 s each on one H100.", "HSE06 single point of carriers that the clean core traps, in the dipole's cell, with a search for lower electronic states, in our DFT code, 2 runs (576 atoms): 87 to 97 s each on one H100.", "dielectric-dependent r²SCAN hybrid single point of the defect in the dipole's cell, with a search for lower electronic states, in our DFT code (576 atoms): 217 s on one H100.", "dielectric-dependent r²SCAN hybrid single point of the host alone in the dipole's cell, with a search for lower electronic states, in our DFT code (576 atoms): 116 s on one H100.", "r²SCAN relaxation of the host alone in the perfect supercell, with a search for lower electronic states, in our DFT code (576 atoms): 35 s on one H200.", "r²SCAN relaxation of the defect in the perfect supercell, with a search for lower electronic states, in our DFT code, 5 runs (576 atoms): 70 to 116 s each on one H100.", "HSE06 single point of the defect in the perfect supercell, with a search for lower electronic states, in our DFT code, 4 runs (576 atoms): 140 to 396 s each on one H100.", "HSE06 single point of the host alone in the perfect supercell, with a search for lower electronic states, in our DFT code (576 atoms): 79 s on one H200.", "dielectric-dependent r²SCAN hybrid single point of the defect in the perfect supercell, with a search for lower electronic states, in our DFT code (576 atoms): 262 s on one H100.", "dielectric-dependent r²SCAN hybrid single point of the host alone in the perfect supercell, with a search for lower electronic states, in our DFT code (576 atoms): 112 s on one H200."]}